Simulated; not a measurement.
{"fragment": "Al(CH3)3", "formula": "AlC3H9", "covered_by": "Me-amd*, 4 in the cell, or 2.2 a nm²", "abbreviations": {"Me-amd": "N,N'-dimethylacetamidinate, C4H9N2"}, "face": "θ-CuAl₂(001)", "about": "Part of a network of reactions for the thermal atomic layer deposition of CuAl2 on itself. The slab was cut from the crystal at rev-vdW-DF2's lattice (a = 6.044, c = 4.870 Å), and is 7.1 Å thick, with its lowest 55% of atoms held and Al outermost. In rev-vdW-DF2 it had the lowest surface energy of 29 endings of 9 low-index faces that aren't polar, each in its smallest cell, at chemical potentials midway between those of the film's equilibria with its two neighbouring solids. In rev-vdW-DF2's tests of this slab with Cl, CO and an adatom, a finer k-mesh than the energies' moved an energy of adsorption by up to 0.07 eV (5.8%), a wider cell (where the site was the same) by 0.02 eV (1.8%), and more held layers by 0.10 eV (8.0%), where the percentages are of those energies' mean size. The film is taken to be this form of the crystal, though it may grow in another, or be amorphous.", "method": "Plane-wave PAW DFT in our DFT code. rev-vdW-DF2 made the structures and vibrations, from starts that learned potentials proposed, and r²SCAN+rVV10, optB88-vdW and RPBE are single points on those structures. optB88-vdW is close kin to rev-vdW-DF2, so their agreement shows little. RPBE has no dispersion, so it binds large fragments too weakly, to the slab and to each other. A star marks what is adsorbed. Energies are electronic, with no zero-point energy unless they say so. PET-MAD ran with D3 dispersion. The slab is Al80Cu30, with its lowest 60 atoms held, in a cell of 1.83 nm² by 27.5 Å, with a dipole correction. Its k-mesh is 2×2 shifted for structures and 3×3 for energies, which are extrapolated from a Gaussian smearing of 0.2 eV. Each energy had a search for lower electronic states. rev-vdW-DF2's also tested for a magnet, and the other methods have spin only where it found one. In a bond or a structure the slab's atoms are marked (s) and the layer's (l), and z is from the slab's highest atom under the layer alone. Atoms count as bonded within 1.22 times the sum of their covalent radii plus 0.1 Å, and hollows of different stacking aren't told apart. Wavenumbers are with the slab held still, so by the reduced mass the stretch of a bond to one of its atoms is too low, by up to about half where that atom is much the lighter. The layer is held still too, so the stretch of a heavy atom's bond to one of its light atoms can be several times too low. The layer's copies are spectators, and whatever the equation names is added to them. Every structure has that same count, which stay whole on the slab but are arranged anew, and its energy is taken against the layer alone, as its own search arranged it, which needn't be the lowest way. What is added can squeeze the spectators into the rest of a small cell, which can cost more than on a wide face at this coverage. Only a metal atom that is added, bare or in a complex, may bond to spectators, and not if one of its ligands is their like. Any other bond to one counts as another species, and so as another step. Whether such a layer would form, or last at a process's temperature, isn't tested here.", "the_layer_alone_in_rev-vdW-DF2": {"copies_by_their_bonds": {"N to 1 Al (×2)": 4}}, "known_errors": ["Against 9 binding energies of H, O and small molecules on Ru, Rh and Ir, derived from measurements, the mean absolute error was 0.33 eV (29% of the mean size) in rev-vdW-DF2, 0.49 (43%) in r²SCAN+rVV10, 0.33 (29%) in optB88-vdW and 0.29 (25%) in RPBE. In rev-vdW-DF2, all of them were too strong. RPBE's error is mostly that of NH₃ and two alkanes, which it binds too weakly or not at all. In rev-vdW-DF2, 7 differences between them of over 0.2 eV (0.61 on average) were 25% off, and 100% had the right sign. So rev-vdW-DF2 missed our pass mark (0.2 eV and 25%, with differences under 50% off and 85% right in sign). Trends between faces are barely tested. No measured case had a halogen, a precursor or a large ligand, or was on Mo or a compound.", "In all 26 whole reactions that were checked against tabulated enthalpies (of metal halides, carbonyls and RuO₄), all four methods put the way from the gaseous precursor to the film too far uphill, by a mean 1.6 to 1.9 eV a molecule (47% to 57% of the mean size). Their spread doesn't show this error, and how it's shared among the steps is unknown.", "That check is of clean faces. Among spectators only two values were checked, water's binding among O on Ru and CO's barrier to burning among O on Rh (with 0.44 of a layer, against the measured 0.5), and the mean absolute error was 0.18 eV (20% of the mean size) in rev-vdW-DF2, 0.33 (37%) in r²SCAN+rVV10, 0.18 (21%) in optB88-vdW and 0.27 (30%) in RPBE. These are too few for a pass.", "A lower arrangement may exist. A fragment that is no step's reactant has seldom had such a start.", "Of 161 random states and tops on covered faces, a search twice as long from another seed found one lower by over 0.1 eV for 29 (18%), by 1.12 eV at most, and only a higher one for 25. It found one for 1 of the 2 that had none.", "In 14 random cases with no spin in the narrower cells, VASP's r²SCAN+rVV10 gave the saddles' heights over their two ends within 0.008 eV of this program's on average (1.0% of their mean size), and 0.04 eV at worst."], "search": "The learned potential PET-MAD relaxed 56 starts, and then 32 changes to the lowest. The starts brought the free molecule down onto the layer or into a hole in it, or took its poses from the clean face, so a lower form may lie behind a barrier. Some were set aside, as it broke up (1 start). Another learned potential relaxed the lowest again. DFT relaxed 5 of the proposed structures.", "reaction": "Al(CH3)3(g) → Al(CH3)3*", "its_energy_eV": {"covered": {"rev-vdW-DF2": -1.13, "r²SCAN+rVV10": -1.25, "optB88-vdW": -1.32, "RPBE": 0.49, "range": "1.81 eV, 173% of their mean size (0.19 eV without RPBE)", "signs": "differ, but only by RPBE's"}, "clean": {"rev-vdW-DF2": -0.98, "r²SCAN+rVV10": -1.14, "optB88-vdW": -1.03, "RPBE": -0.21}}, "rise_from_the_clean_face_eV": {"rev-vdW-DF2": -0.15, "r²SCAN+rVV10": -0.11, "optB88-vdW": -0.29, "RPBE": 0.7, "range": "0.99 eV, 317% of their mean size (0.18 eV without RPBE)", "signs": "differ, but only by RPBE's"}, "entrance": "PET-MAD pressed the molecule through the layer onto the slab and lifted it off in several ways, and DFT relaxed only the highest point of the lowest one or two, with the height of its centre held and springs that keep its bonds from stretching far, which can raise it. A point whose layer then moved by over 0.8 Å is passed over, so the easiest way in may be lower. It lay 6.1 Å from the slab, and at -0.17 eV against the free molecule in rev-vdW-DF2. So no clear barrier over the gas was seen, but the potential may hide one further in. The layer moved by up to 0.7 Å in that relaxation, so a point further in may lie higher.", "in_rev-vdW-DF2": {"bonded": "Al to 2 Al", "bonded_on_the_clean_face": "Al to 2 Al; C to 1 Al", "bonds_to_the_slab_Å": {"Al1–Al(s)": [2.9, 2.96]}, "own_bonds_Å": {"Al1–C2": 2.01, "Al1–C6": 2.0, "Al1–C10": 2.02}, "bader_charge_e": -0.25, "bader_charges_e": {"Al1": 2.08, "C2": -0.68, "C6": -0.68, "C10": -0.68}, "work_function_eV": {"the_layer_alone": 2.29, "with_it": 2.62}, "wavenumbers_cm-1": "52 64 87 101 107 112 140 150 171 188 197 213 487 537 544 557 588 602 677 690 697 1137 1140 1146 1380 1385 1393 1395 1400 1409 2877 2881 2898 2963 2965 2984 2988 2992 3014", "to_the_nearest_spectators_Å": ["H8–H(l) 2.15", "H5–H(l) 2.26", "H9–C(l) 2.48"], "structure_Å": "Al1 0.00 0.00 2.23; C2 -1.86 -0.55 2.75; H3 -2.64 0.19 2.50; H4 -1.87 -0.68 3.85; H5 -2.18 -1.50 2.30; C6 0.46 1.82 2.92; H7 0.42 1.83 4.02; H8 1.46 2.19 2.62; H9 -0.27 2.56 2.55; C10 1.32 -1.44 2.71; H11 2.36 -1.29 2.38; H12 1.01 -2.43 2.34; H13 1.33 -1.48 3.82; Al(s) -1.27 0.65 -0.36; Al(s) 1.26 -0.23 -0.37; H(l) 3.45 1.74 1.94; H(l) -1.52 -3.59 2.87; C(l) -2.20 4.11 2.52"}, "notes": ["Some of the clean face's values are from a cell of another width."], "run_times": ["a search for a fragment's layers with the learned potential PET-MAD (230 atoms): 6,052 s on 16 vCPUs (AMD EPYC).", "anneals by molecular dynamics, and relaxations with a learned potential, and not DFT (170 atoms): 183 s on one shared H100.", "relaxations with a learned potential, and not DFT, 2 runs (170 to 183 atoms): 3 to 5 s each on one shared H100.", "rev-vdW-DF2 relaxation of a slab in our DFT code, 10 runs (170 to 183 atoms): 181 to 1,115 s each on 16 vCPUs (AMD EPYC, Intel Xeon).", "rev-vdW-DF2 single point on a slab in our DFT code, with a search for lower electronic states, 5 runs (170 to 183 atoms): 46 to 695 s each on 16 vCPUs (AMD EPYC, Intel Xeon).", "a search for a fragment's poses with the learned potential PET-MAD (123 atoms): 1,104 s on 16 vCPUs (AMD EPYC).", "a search for a fragment's poses among spectators with the learned potential PET-MAD (183 atoms): 2,775 s on 16 vCPUs (Intel Xeon).", "r²SCAN+rVV10 single point on a slab in our DFT code, with a search for lower electronic states, 4 runs (170 to 183 atoms): 219 to 672 s each on 16 vCPUs (AMD EPYC, Intel Xeon).", "optB88-vdW single point on a slab in our DFT code, with a search for lower electronic states, 4 runs (170 to 183 atoms): 87 to 110 s each on 16 vCPUs (AMD EPYC, Intel Xeon).", "RPBE single point on a slab in our DFT code, with a search for lower electronic states, 4 runs (170 to 183 atoms): 63 to 113 s each on 16 vCPUs (AMD EPYC, Intel Xeon).", "rev-vdW-DF2 force constants of an adsorbate by finite differences in our DFT code, 3 runs (183 atoms): 621 to 2,172 s each on 16 vCPUs (AMD EPYC, Intel Xeon).", "rev-vdW-DF2 relaxation with a molecule's height held in our DFT code, with the learned potential PET-MAD choosing the steps, 2 runs (183 atoms): 211 to 237 s each on 16 vCPUs (AMD EPYC).", "a run of our DFT code that needed more memory (183 atoms): 945 s on 16 vCPUs (Intel Xeon).", "rev-vdW-DF2 single point on a slab in our DFT code, with a search for lower electronic states (183 atoms): 193 s on 32 vCPUs (AMD EPYC)."]}